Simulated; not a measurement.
{"formula": "Sr4Zr3TiO12", "space_group": "P-1", "property": "point defect", "of": {"defect": "Ti on Zr's site", "site": ["Zr", "1a", 0, 0, 0]}, "method": {"name": "r²SCAN supercell at one k-point, searched from several starting structures in PBEsol, corrected for its size, and set against HSE06's band edges", "program": "VASP 6.6.1, with our DFT code for the band edges and the permittivity, and pydefect 0.10.1 for the correction", "known_error": "This sort of defect wasn't checked systematically, but donors' levels deeper than 0.1 eV were 0.4 eV from measured ones on average, and anion vacancies' 0.6 eV; formation energies were 0.5 eV off for Schottky and Frenkel pairs, nearly all in halides, and a like calculation of neutral oxygen vacancies was 0.8 eV off."}, "notes": ["Where Ti has a partly filled d or f shell, its levels are less sure, since r²SCAN misplaces such a shell.", "O₂ is taken as no richer than at 1000 K and 1 bar, and all else is at 0 K.", "An electron that might trap itself beside it wasn't sought. This Ti has no valence electron left to give once the defect's charge is 0, so at +2 the further holes are on the host's atoms. Only the nearest neighbours are listed, so longer bonds may be left out. In such a compound of Ti, HSE06's gap may be too wide as well as too narrow, and the levels' depths err with it. The edges' error also passes into the formation energies of charged states, and of those with a shallow or localised carrier.", "The remaining notes are on the crystal's structure and ground state.", "In a wide-gap oxide of Ti, V, Nb, Ta, Mo or W, the gap in r²SCAN is typically 0 to 15% below the measured edge of absorption, by our tests."], "caution": "Some of these results are doubtful; see the notes after them.", "values": {"host_band_gap_eV": 4.24, "stable_charges": [0], "further_charges_may_be_stable": true, "transition_levels": [], "formation_energy_with_fermi_level_at_valence_band_top_eV": {"0": 0.16}, "formation_energy_with_fermi_level_in_mid_gap_eV": 0.16, "growth_for_these_energies": {"favours_the_defect": "most", "chemical_potentials_from_elements_at_0_K_eV": {"Ti": -8.33, "Zr": -9.03}, "in_equilibrium_with": ["the phases into which the crystal would decompose, in its place", "solid SrTiO₃ from the Materials Project", "solid SrZrO₃ from the Materials Project"]}}, "structure": {"cell": {"a": 5.736, "b": 5.742, "c": 8.138, "alpha": 89.94, "beta": 89.97, "gamma": 89.94}, "sites": [["Sr", "2i", 0.0022, 0.4805, 0.7416], ["Sr", "2i", 0.4975, 0.9778, 0.7421], ["Zr", "1a", 0, 0, 0], ["Zr", "1b", 0, 0, 0.5], ["Zr", "1e", 0.5, 0.5, 0], ["Ti", "1h", 0.5, 0.5, 0.5], ["O", "2i", 0.0636, 0.9849, 0.2511], ["O", "2i", 0.2023, 0.7017, 0.9663], ["O", "2i", 0.2417, 0.7264, 0.5309], ["O", "2i", 0.2735, 0.241, 0.5287], ["O", "2i", 0.2985, 0.2022, 0.9694], ["O", "2i", 0.4424, 0.4916, 0.2592]], "relaxed_in": "r²SCAN", "starting_structure": "a calculated one from the Materials Project"}, "ground_state": {"method": "r²SCAN", "program": "our DFT code", "energy_above_hull_meV_per_atom": 14, "magnetic_order": "none"}, "notes_on_the_results": {"notes": ["Charges from +2 to −2 were calculated, in a supercell of 80 atoms whose images lie 11.5 Å apart. There, at one mean-value k-point, away from Γ, VASP relaxed 18 defect structures with PBEsol, and then, with r²SCAN, the best at each charge that the defect held. A relaxation stops, often at its first step in the second functional, once it is predicted to gain under 4 meV more in the first or 8 meV in the second, and that gain is counted. One that runs out of steps may have up to 50 meV left. The size correction (after Kumagai and Oba) uses a static permittivity of 65 to over 200 by axis. Of three sites it is on the one that is lowest at a charge of 0, by 0.08 and 0.14 eV in PBEsol. Its other charges were started only there, and on another site its levels may differ.", "Aligned by the mean electrostatic potential, HSE06's valence-band top lies 0.73 eV below r²SCAN's, and its conduction-band bottom 0.40 eV above r²SCAN's, whose gap is 3.11 eV with the supercell's settings. Unless it is said below, a deep level stays put while those edges move, so its depth changes by that edge's shift.", "The charges' crossing (+2/0) lies 0.58 eV above the valence-band top.", "At a charge of 0, it has 6 O at 1.99 Å, where Zr had 6 O at 2.08 Å. At a charge of +2, it has 6 O at 1.84 to 2.07 Å, where Zr had 6 O at 2.08 Å, and 2 O atoms have moved 0.7 to 0.9 Å off their sites, and two O have formed a bond of 1.53 Å. At a charge of +1 the defect has the localised hole. 66% of its orbital is on one O, with 22% in all on three more O nearby. The first O's bond to Ti, of 1.98 Å, lengthens by 0.12 Å, its bond to Zr, of 2.12 Å, lengthens by 0.12 Å, and its 3 bonds to Sr, of 2.57 to 2.89 Å, lengthen by between 0.03 and 0.09 Å.", "These energies put the crystal 14 meV per atom above its competing phases of other formulas, which is within the functional's error, so it is taken as level with them, which narrows the chemical potentials' range or fixes them.", "The following capture's numbers are only for information, and aren't settled, since the energy of one of its two charges isn't. At a charge of +1 the defect can capture an electron from the conduction-band bottom, which frees 3.54 eV. The atoms then move, by 2.7 amu^½ Å in mass-weighted distance, and give 1.14 eV to phonons, so the emission peaks at 2.41 eV. Of that relaxation, 0.40 eV is the correction for the cell's size, mostly for the ions' polarisation beyond it. The motion and its forces are only those within the cell. By the forces that set off that motion, the phonons' mean energy is 57 meV, and so the Huang–Rhys factor is 20. That makes the band 0.60 eV wide at half its height in the cold, and 0.67 eV at 300 K. The two states' parabolas cross 1.3 eV up, which is the classical barrier to capture without light. Any error in HSE06's gap passes into these energies.", "A hole traps itself beside it by 0.69 eV, and in the perfect crystal by 0.68 eV, so the defect hardly binds it, and the energy and levels at a charge of +1 aren't counted. Whether a charge more positive than 0 is stable isn't known, since that turns on an energy that this method can't give.", "These numbers aren't settled, and are only for information. With the Fermi level at the valence-band top, the formation energy came out at −1.00 eV at a charge of +2 and −0.53 eV at +1. A localised carrier's energy is from an orbital of the distorted cell without it, and moves with its band edge from r²SCAN to HSE06. Counted from the valence-band top, the runs put the level (+2/+1) at 0.47 eV and the level (+1/0) at 0.69 eV."]}, "run_times": {"this_property": ["Our DFT code, r²SCAN single point (20 atoms, 36 k-points): 22 s on 4 vCPUs (Intel Xeon Platinum 8488C).", "Our DFT code, HSE06 single point (20 atoms, 24 k-points): 62 s on 16 vCPUs (AMD EPYC).", "Our DFT code, r²SCAN single point with band energies (20 atoms, 64 k-points, bands at 4 k-points): 23 s on 4 vCPUs (Intel Xeon Platinum 8488C).", "Our DFT code, r²SCAN DFPT Γ-point phonons, permittivity and Born charges with their ground state (20 atoms, 36 k-points, further k-points of its own for the field's response): 3.0 min on 4 vCPUs (Intel Xeon 6975P-C).", "Our DFT code, r²SCAN DFPT Γ-point phonons with their ground state (20 atoms, 150 k-points): 2.1 min on 16 vCPUs (AMD EPYC).", "pydefect, finite-size charge corrections, 18 runs: 2 to 5 s each on 4 vCPUs (AMD EPYC), summing to 51 s.", "Its runs, timed or not, include those on the perfect crystal, and any on an element, but not those behind its hull of competing phases."]}}